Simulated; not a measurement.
{"formula": "Mg2AgZn6", "space_group": "C2/m", "property": "orbital make-up of the electronic states", "method": {"name": "r²SCAN, with Löwdin's projections of the states", "program": "our DFT code", "known_error": "In our tests on 61 crystals, our DFT code and VASP agreed within 0.05 eV on a centre and 1 point on a share nine times in ten, but another choice of orbitals often changes a share by 10 to 60% of itself, and typically moves a centre by 0.1 eV, or by 0.3 for an early metal's d and 0.7 for a metal's p."}, "notes": ["Our DFT code projects the states on free atoms' orbitals, made orthogonal by Löwdin's method, and our own script averages over energy, so counts and shares are approximate.", "A shell's centre is the mean energy of the middle 80% of its filled states, over all its element's atoms, and its marks are the means around their 10% and 90% points. Its count includes its share of the bonds, so a formally empty shell has one too.", "In our tests against measurement (in arXiv:1505.05245 and arXiv:2007.11150), r²SCAN put the d states of Zn and Cd 1.6 to 3.2 eV too high.", "Energies are from the Fermi level, and states are counted down to −12 eV, or −17 for Zn 3d. A shell may have gaps between its marks, so its centre is a mean and needn't be a level. Weight in a distant band can pull a mark far out, and the centre too.", "Densities of states are of both spins, and are converged to about 5%, except beside narrow peaks and in dips. Those at the Fermi level are averaged over about 0.1 eV, so beside a steep edge they take in its tail."], "caution": "Some of these results are doubtful; see the notes after them.", "values": {"filled_shells": {"Ag 4d": {"electrons_per_atom": 9.9, "centre_eV": -5.63, "lower_mark_eV": -6.6, "upper_mark_eV": -4.9}, "Zn 3d": {"electrons_per_atom": 10.0, "centre_eV": -7.85, "lower_mark_eV": -8.5, "upper_mark_eV": -7.3}}, "states_at_the_fermi_level_per_eV_per_atom": 0.22, "mean_states_per_eV_per_atom_in_ranges_from_the_fermi_level": {"−1.5 to 0 eV": 0.27, "−0.3 to 0 eV": 0.23, "0 to 0.3 eV": 0.22, "0 to 1.5 eV": 0.25}, "shares_at_the_fermi_level_percent": {"Zn 3d": 1, "Ag 4d": 1, "the rest": 97}, "states_at_the_fermi_level_per_eV_per_atom_of_its_element": {"Ag 4d": 0.024, "Zn 3d": 0.005}}, "structure": {"cell": {"a": 8.36, "b": 5.145, "c": 6.912, "beta": 100.87}, "sites": [["Mg", "4i", 0.3257, 0, 0.9148], ["Ag", "2a", 0, 0, 0], ["Zn", "4i", 0.2344, 0, 0.4623], ["Zn", "8j", 0.0478, 0.2551, 0.6917]], "relaxed_in": "r²SCAN", "starting_structure": "a calculated one from the Alexandria database"}, "ground_state": {"method": "r²SCAN", "program": "our DFT code", "energy_above_hull_meV_per_atom": 63, "magnetic_order": "none"}, "notes_on_the_results": {"notes": ["Within 1.5 eV of the Fermi level the density of states, per eV and atom and averaged over about 0.1 eV, is highest (0.31) at +1.45 eV. Within 1.5 eV of the Fermi level it is lowest (0.21) at +0.25 eV.", "The rest of the states lies in shells that aren't named, such as most elements' outer s, or in no orbital, as between the atoms. At the Fermi level it is so large that the named shells are a poor description. Most metals' empty p shells aren't projected on, so their neighbours' counts and shares take in part of that weight."]}, "run_times": {"this_property": ["Our DFT code, r²SCAN single point with density of states (9 atoms, 384 k-points, 2,250-point k-mesh for the density of states): 31 s on 16 vCPUs (AMD EPYC)."]}}